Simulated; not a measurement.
{"formula": "BaPb2(CO3)2F2", "space_group": "R-3m", "property": "effective masses", "method": {"name": "r²SCAN+rVV10 without spin–orbit coupling or phonons, as the bare bands' conductivity masses, averaged over each edge's carriers at 300 K", "program": "The DFT code and BoltzTraP2 26.3.1", "known_error": "Without spin–orbit coupling, masses in compounds of Tl, Pb, Bi, Po or At can be far off, and in our tests on two lead chalcogenides were about four times the measured ones or more."}, "notes": ["A carrier's mass is the harmonic mean over directions.", "The distance to the next band is the least at one k-point, among the states within 0.1 eV of the edge.", "Spin–orbit coupling on its heavy atoms can change the masses markedly.", "Values are capped at 50 mₑ. A heavier mass is only rough, and the interpolation's noise can make it far too light.", "Coordinates of k are in the reciprocal axes of the conventional cell.", "The remaining notes are on the crystal's structure and ground state.", "The gap in r²SCAN+rVV10 is typically 20 to 30% too narrow, by our tests.", "With spin–orbit coupling a gap in r²SCAN+rVV10 is usually too narrow, so it needn't be nearer the real one than the gap without."], "structure": {"cell": {"a": 5.149, "c": 23.158}, "sites": [["Ba", "3a", 0, 0, 0], ["Pb", "6c", 0, 0, 0.2149], ["C", "6c", 0, 0, 0.4299], ["O", "18h", 0.1442, 0.8558, 0.5691], ["F", "6c", 0, 0, 0.3106]], "relaxed_in": "r²SCAN+rVV10", "starting_structure": "a measured one from the Crystallography Open Database"}, "values": {"electron_mass_mₑ": 1.3, "electron_masses_by_direction_mₑ": {"in the ab plane": 1.0, "along c": 2.8}, "electron_density_of_states_mass_mₑ": 6.1, "effective_density_of_conduction_states_at_300_K_per_cm3": 3.8e+20, "conduction_bottom_at": "zone-boundary point k = (0, 0.5, 1)", "distance_to_the_next_conduction_band_eV": 0.62, "hole_mass_mₑ": 1.4, "hole_masses_by_direction_mₑ": {"in the ab plane": 0.93, "along c": "over 50"}, "hole_density_of_states_mass_mₑ": 12, "effective_density_of_valence_states_at_300_K_per_cm3": 1e+21, "valence_top_at": "near k = (0.42, 0.17, 0.5)", "distance_to_the_next_valence_band_eV": 0.05}, "ground_state": {"method": "r²SCAN+rVV10", "program": "dft", "energy_above_hull_meV_per_atom": 0, "magnetic_order": "none"}, "notes_on_the_results": {"notes": ["Holes, whose edge lies at a point near k = (0.42, 0.17, 0.5): 0.93 mₑ in the ab plane and 340 along c, with a harmonic mean of 1.40. Their density-of-states mass, with all bands and valleys, is 11.8 mₑ. At the edge's own wavevector, the next band lies 0.36 eV lower. Among the states within 0.1 eV of the edge, that vertical distance falls to about 0.05 eV."]}, "run_times": {"this_property": ["r²SCAN+rVV10 single point with band energies, 2 runs (13 atoms, 49 k-points): 8 s (bands at 1 k-point) and 12 s (bands at 40 k-points) on 4 vCPUs (AMD EPYC).", "r²SCAN+rVV10 single point with band energies, 4 runs (13 atoms, 49 k-points): from 14 s (bands at 267 k-points) to 26 s (bands at 320 k-points) on 16 vCPUs (AMD EPYC), summing to 78 s.", "BoltzTraP2, band interpolation and Boltzmann transport (13 atoms, 3 bands, 530 irreducible k-points): 5 s on 4 vCPUs (AMD EPYC).", "Together these used 22 vCPU-minutes."]}}